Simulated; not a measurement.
{"formula": "TiVH4", "space_group": "P4/mmm", "property": "orbital make-up of the electronic states", "method": {"name": "r²SCAN, with Löwdin's projections of the states", "program": "our DFT code", "known_error": "In our tests on 61 crystals, our DFT code and VASP agreed within 0.05 eV on a centre and 1 point on a share nine times in ten, but another choice of orbitals often changes a share by 10 to 60% of itself, and typically moves a centre by 0.1 eV, or by 0.3 for an early metal's d and 0.7 for a metal's p."}, "notes": ["Our DFT code projects the states on free atoms' orbitals, made orthogonal by Löwdin's method, and our own script averages over energy, so counts and shares are approximate.", "A shell's centre is the mean energy of the middle 80% of its filled states, over all its element's atoms, and its marks are the means around their 10% and 90% points. Its count includes its share of the bonds, so a formally empty shell has one too.", "Energies are from the Fermi level, and states are counted down to −12 eV, or −17 for Ti 3d and V 3d. A shell may have gaps between its marks, so its centre is a mean and needn't be a level. Weight in a distant band can pull a mark far out, and the centre too.", "Densities of states are of both spins, and are converged to about 5%, except beside narrow peaks and in dips. Those at the Fermi level are averaged over about 0.1 eV, so beside a steep edge they take in its tail.", "The rest of the states lies in shells that aren't named, such as most elements' outer s, or in no orbital, as between the atoms. Most metals' empty p shells aren't projected on, so their neighbours' counts and shares take in part of that weight.", "The remaining notes are on the crystal's structure and ground state.", "r²SCAN can give a metal moments that are too large, or that the real one lacks, and can choose the wrong order."], "structure": {"cell": {"a": 3.082, "c": 4.333}, "sites": [["Ti", "1a", 0, 0, 0], ["V", "1d", 0.5, 0.5, 0.5], ["H", "4i", 0, 0.5, 0.2594]], "relaxed_in": "r²SCAN", "starting_structure": "a calculated one from the Alexandria database"}, "values": {"filled_shells": {"Ti 3d": {"electrons_per_atom": 3.0, "centre_eV": -2.9, "lower_mark_eV": -6.8, "upper_mark_eV": -0.4}, "V 3d": {"electrons_per_atom": 4.0, "centre_eV": -2.4, "lower_mark_eV": -6.5, "upper_mark_eV": -0.4}, "H 1s": {"electrons_per_atom": 1.2, "centre_eV": -6.67, "lower_mark_eV": -9.0, "upper_mark_eV": -5.0}}, "states_at_the_fermi_level_per_eV_per_atom": 0.26, "mean_states_per_eV_per_atom_in_ranges_from_the_fermi_level": {"−1.5 to 0 eV": 0.33, "−0.3 to 0 eV": 0.29, "0 to 0.3 eV": 0.36, "0 to 1.5 eV": 0.49}, "shares_at_the_fermi_level_percent": {"Ti 3d": 52, "V 3d": 45, "H 1s": 1, "the rest": 3}, "states_at_the_fermi_level_per_eV_per_atom_of_its_element": {"Ti 3d": 0.81, "V 3d": 0.7, "H 1s": 0.002}}, "ground_state": {"method": "r²SCAN", "program": "our DFT code", "energy_above_hull_meV_per_atom": 2, "magnetic_order": "ferromagnetic"}, "notes_on_the_results": {"notes": ["Within 1.5 eV of the Fermi level the density of states, per eV and atom and averaged over about 0.1 eV, is highest (0.68) at +1.35 eV. Within 1.5 eV of the Fermi level it is lowest (0.25) at −1.10 eV."]}, "run_times": {"this_property": ["Our DFT code, r²SCAN single point with density of states (6 atoms, 1,152 k-points, 6,615-point k-mesh for the density of states, spin-polarised): 11 s on 16 vCPUs (Intel Xeon)."]}}